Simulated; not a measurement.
{"material": "amorphous Ti₀.₉B₀.₁O₁.₁₉N₀.₅₁ on GaN", "family": "amorphous insulators on GaN and silicon carbide", "design": {"channel": "GaN", "host": "Ti", "guest": "B", "share": 0.1, "nitrogen": 0.3}, "what": "one cell of amorphous Ti₀.₉B₀.₁O₁.₁₉N₀.₅₁", "formula": "Ti36B4N20O48", "method": "Quenched from the melt with the learned potential PET-MAD, which also gave the vibrations, and relaxed with its cell in r²SCAN (our DFT code). The gap with vibrations is from one snapshot, so its difference from the gap at rest is noisy. A gap is at Γ. It passes over one filled level for every 20 anions, and up to as many empty ones that are spread over fewer than ten atoms. Our DFT code is version 0.2.0, and VASP is version 6.6.1, in our patched build r10. PET-MAD gives forces in two ways, as the gradient of its energy and by a quicker direct prediction, which needn't agree with it. This cell was quenched with the gradient, and the glasses in the method's own check against measurements with the direct forces. The optical permittivity is from r²SCAN in VASP.", "check_against_measurements": {"summary": "Barriers for holes were compared with 18 photoemission values from three groups, mostly of simple oxides on GaN. A change of insulator within one group's values was 0.63 eV off, against 1.03 eV for predicting no change, but among the metal oxides alone it was hardly better than predicting no change. Barriers for electrons failed the same check (1.6 eV off, no better than no change), and oxynitrides, the interface's own dipole and the other properties are unchecked.", "properties": {"barrier for holes": {"bar": "missed, with an error in a change of 0.63 eV, where 0.5 was allowed and predicting no change gives 1.03", "least_change_taken_as_resolved": "0.65 eV"}}, "failed": {"barrier for electrons": "an error in a change of 1.63 eV, against a bar of 0.50 and 1.60 for predicting no change"}}, "known_limit": "Against 12 measured cases on GaN and SiC, ten of this method's conduction edges were within about 0.8 eV, as often high as low. MgO's was about 3 eV too low, and that of an oxide of Al and Ti 1.5 eV too high. So a change in the barrier for electrons between insulators was no better than predicting none.", "caveats": ["By our own rule, a cell is partly crystallised if its cations' strongest Bragg peak is over half a perfect crystal's. Glassy ones have 0.15 to 0.4 of it, and some lie between.", "The hybrid's gaps of these glasses can miss those of real films by about 2 eV either way. Silica's is 9.9 eV against a measured 8.9 (Afanas'ev and Stesmans, 2000), and MgO's barriers on GaN are 2.3 eV for holes and 0.1 for electrons, against a measured 1.2 and 2.8 (Supardan and colleagues, 2019)."], "quench_ps": 13.8, "partly_crystallised": false, "density_g_cm3": 3.411, "optical_permittivity_zz": 5.665, "gap_ev": {"r2scan": 2.525, "hse06": 3.481, "dielectric_dependent_pbe0": 3.615, "dielectric_dependent_pbe0_with_vibrations": 3.403}, "cations": {"B": {"anions_around": 3.0, "median_bond_angstrom": 1.389}, "Ti": {"anions_around": 5.222, "median_bond_angstrom": 1.946}}, "largest_force_left_ev_angstrom": 0.029, "structure_from_learned_potential": {"lattice_angstrom": [[11.134, 0.0, 0.0], [0.0, 11.134, 0.0], [0.0, 0.0, 11.134]], "sites_fractional": [["N", 0.257, 0.8501, 0.6164], ["O", 0.8103, 0.9524, 0.1628], ["B", 0.2414, 0.9849, 0.8781], ["O", 0.6297, 0.1146, 0.1024], ["N", 0.2011, 0.0298, 0.7642], ["O", 0.2898, 0.5063, 0.6496], ["N", 0.6749, 0.8239, 0.7444], ["O", 0.5242, 0.6804, 0.1762], ["N", 0.2699, 0.3009, 0.4119], ["Ti", 0.4553, 0.4499, 0.6718], ["N", 0.0839, 0.1189, 0.2776], ["Ti", 0.5957, 0.2817, 0.837], ["N", 0.7838, 0.6253, 0.8381], ["Ti", 0.4603, 0.076, 0.0426], ["O", 0.7831, 0.5187, 0.3646], ["Ti", 0.7718, 0.8965, 0.319], ["O", 0.0057, 0.5859, 0.2239], ["Ti", 0.1371, 0.3844, 0.0222], ["Ti", 0.8488, 0.5783, 0.2174], ["O", 0.7126, 0.8025, 0.011], ["O", 0.1855, 0.5389, 0.0271], ["O", 0.8456, 0.3942, 0.195], ["Ti", 0.5515, 0.9369, 0.7974], ["Ti", 0.5366, 0.7512, 0.0343], ["Ti", 0.1105, 0.8672, 0.7061], ["Ti", 0.8463, 0.3183, 0.0522], ["N", 0.2054, 0.8543, 0.8893], ["O", 0.9682, 0.7507, 0.9742], ["Ti", 0.1131, 0.2809, 0.3202], ["N", 0.5396, 0.9351, 0.9847], ["Ti", 0.6941, 0.527, 0.9401], ["Ti", 0.4443, 0.9912, 0.3481], ["Ti", 0.0652, 0.0153, 0.4183], ["B", 0.3734, 0.2975, 0.9165], ["Ti", 0.1031, 0.1448, 0.6839], ["O", 0.2926, 0.1894, 0.6098], ["O", 0.468, 0.2354, 0.971], ["N", 0.7834, 0.2836, 0.7692], ["O", 0.4161, 0.3566, 0.8179], ["Ti", 0.7099, 0.9764, 0.0274], ["N", 0.3273, 0.6696, 0.4868], ["N", 0.7585, 0.0485, 0.6302], ["Ti", 0.3272, 0.0141, 0.6194], ["Ti", 0.3111, 0.6814, 0.65], ["O", 0.107, 0.3053, 0.7214], ["O", 0.5534, 0.2714, 0.6619], ["O", 0.7405, 0.3375, 0.5143], ["Ti", 0.1036, 0.8144, 0.0362], ["Ti", 0.9591, 0.3257, 0.7904], ["O", 0.3077, 0.5543, 0.295], ["Ti", 0.7433, 0.6608, 0.4477], ["O", 0.7929, 0.7325, 0.2864], ["N", 0.4544, 0.4342, 0.5028], ["Ti", 0.6366, 0.6452, 0.7353], ["O", 0.8157, 0.9798, 0.9027], ["O", 0.9265, 0.8397, 0.7389], ["N", 0.3987, 0.8313, 0.3241], ["O", 0.7563, 0.8347, 0.4856], ["Ti", 0.8323, 0.7794, 0.8856], ["Ti", 0.4493, 0.2959, 0.4093], ["O", 0.424, 0.0727, 0.2052], ["O", 0.9106, 0.9884, 0.3568], ["O", 0.2604, 0.2962, 0.9574], ["N", 0.4908, 0.0041, 0.6491], ["O", 0.7122, 0.588, 0.5999], ["O", 0.5632, 0.6295, 0.9246], ["Ti", 0.7923, 0.1096, 0.7831], ["Ti", 0.7523, 0.4133, 0.6577], ["N", 0.6206, 0.4616, 0.7677], ["O", 0.9204, 0.4579, 0.6771], ["O", 0.471, 0.6264, 0.6886], ["O", 0.9706, 0.3293, 0.3945], ["O", 0.1133, 0.8638, 0.3846], ["Ti", 0.2647, 0.8338, 0.4375], ["O", 0.9166, 0.6621, 0.5193], ["Ti", 0.7973, 0.8852, 0.6382], ["B", 0.3321, 0.8089, 0.9004], ["O", 0.5839, 0.6683, 0.4144], ["Ti", 0.2847, 0.4984, 0.4699], ["N", 0.5298, 0.1426, 0.4358], ["Ti", 0.6153, 0.1595, 0.2674], ["O", 0.3158, 0.0384, 0.9581], ["O", 0.6246, 0.9694, 0.3126], ["N", 0.1343, 0.3793, 0.1873], ["O", 0.4098, 0.8302, 0.8059], ["Ti", 0.1695, 0.5689, 0.1892], ["O", 0.0459, 0.9856, 0.5958], ["O", 0.5353, 0.3054, 0.27], ["Ti", 0.0208, 0.5791, 0.5965], ["O", 0.6959, 0.3533, 0.9776], ["O", 0.0518, 0.9583, 0.089], ["O", 0.1145, 0.1779, 0.5051], ["N", 0.3054, 0.0037, 0.45], ["Ti", 0.4466, 0.673, 0.3257], ["O", 0.3705, 0.7591, 0.0026], ["N", 0.6227, 0.1081, 0.8277], ["B", 0.2321, 0.2233, 0.5087], ["O", 0.122, 0.6863, 0.6856], ["O", 0.7683, 0.5741, 0.077], ["Ti", 0.9587, 0.0526, 0.1813], ["O", 0.8924, 0.1656, 0.0811], ["O", 0.1713, 0.7349, 0.1576], ["N", 0.9745, 0.3708, 0.9519], ["Ti", 0.5969, 0.1262, 0.5966], ["O", 0.7644, 0.1971, 0.3072], ["O", 0.1184, 0.5104, 0.4839], ["Ti", 0.818, 0.3454, 0.3668], ["O", 0.9667, 0.1457, 0.78]]}, "structure_after_r2scan": {"lattice_angstrom": [[10.914, -0.084, -0.121], [-0.084, 11.108, 0.051], [-0.121, 0.051, 11.303]], "sites_fractional": [["N", 0.2571, 0.8495, 0.6173], ["O", 0.8013, 0.951, 0.162], ["B", 0.2379, 0.9864, 0.8759], ["O", 0.6256, 0.113, 0.1046], ["N", 0.2066, 0.0337, 0.7611], ["O", 0.2892, 0.5036, 0.6486], ["N", 0.6706, 0.8228, 0.7386], ["O", 0.5246, 0.6927, 0.1775], ["N", 0.2721, 0.3039, 0.4088], ["Ti", 0.4552, 0.4451, 0.6758], ["N", 0.0823, 0.1218, 0.2792], ["Ti", 0.6007, 0.2748, 0.8424], ["N", 0.785, 0.6313, 0.8375], ["Ti", 0.454, 0.0721, 0.0457], ["O", 0.7747, 0.5156, 0.3611], ["Ti", 0.7697, 0.8957, 0.3174], ["O", 0.0055, 0.5873, 0.2305], ["Ti", 0.1402, 0.3873, 0.0257], ["Ti", 0.8454, 0.5765, 0.2179], ["O", 0.7116, 0.8068, 0.0016], ["O", 0.185, 0.5426, 0.0312], ["O", 0.8417, 0.3929, 0.1949], ["Ti", 0.5535, 0.9358, 0.7952], ["Ti", 0.5347, 0.7511, 0.0309], ["Ti", 0.1108, 0.8651, 0.7064], ["Ti", 0.8478, 0.3191, 0.0537], ["N", 0.2006, 0.8558, 0.8825], ["O", 0.972, 0.7511, 0.9767], ["Ti", 0.1094, 0.2837, 0.3208], ["N", 0.5348, 0.9353, 0.9842], ["Ti", 0.694, 0.5301, 0.9374], ["Ti", 0.4363, 0.995, 0.3491], ["Ti", 0.0725, 0.0162, 0.4199], ["B", 0.374, 0.2946, 0.9174], ["Ti", 0.1073, 0.1492, 0.6793], ["O", 0.2935, 0.1914, 0.6058], ["O", 0.4683, 0.2278, 0.9689], ["N", 0.7872, 0.2802, 0.7713], ["O", 0.4176, 0.3537, 0.8207], ["Ti", 0.7088, 0.9826, 0.0196], ["N", 0.3268, 0.67, 0.4896], ["N", 0.7574, 0.0501, 0.6324], ["Ti", 0.3253, 0.0149, 0.6189], ["Ti", 0.3131, 0.6809, 0.6505], ["O", 0.1119, 0.3093, 0.7182], ["O", 0.5575, 0.2688, 0.6695], ["O", 0.7361, 0.328, 0.5135], ["Ti", 0.1095, 0.8183, 0.0383], ["Ti", 0.9646, 0.3256, 0.7915], ["O", 0.3103, 0.5553, 0.2976], ["Ti", 0.7465, 0.6579, 0.4458], ["O", 0.7929, 0.731, 0.2872], ["N", 0.4578, 0.4325, 0.5095], ["Ti", 0.644, 0.6411, 0.7266], ["O", 0.8266, 0.9779, 0.9032], ["O", 0.9273, 0.8422, 0.7345], ["N", 0.393, 0.8349, 0.3279], ["O", 0.7586, 0.8329, 0.4841], ["Ti", 0.8362, 0.7851, 0.8857], ["Ti", 0.4539, 0.3023, 0.4042], ["O", 0.4185, 0.0741, 0.2067], ["O", 0.9114, 0.9852, 0.3527], ["O", 0.2615, 0.2977, 0.9607], ["N", 0.4911, 0.0118, 0.6532], ["O", 0.7171, 0.5826, 0.5961], ["O", 0.5579, 0.6231, 0.9313], ["Ti", 0.8001, 0.107, 0.7851], ["Ti", 0.7489, 0.4055, 0.6559], ["N", 0.6242, 0.4613, 0.767], ["O", 0.9191, 0.4556, 0.6784], ["O", 0.4731, 0.624, 0.69], ["O", 0.9667, 0.3349, 0.3933], ["O", 0.1075, 0.8597, 0.3857], ["Ti", 0.2599, 0.8318, 0.4406], ["O", 0.9215, 0.6564, 0.5144], ["Ti", 0.7928, 0.8859, 0.6351], ["B", 0.3282, 0.8089, 0.8958], ["O", 0.582, 0.6676, 0.4142], ["Ti", 0.286, 0.4981, 0.474], ["N", 0.5257, 0.1478, 0.436], ["Ti", 0.6154, 0.1566, 0.2654], ["O", 0.3049, 0.0374, 0.9642], ["O", 0.6204, 0.975, 0.3195], ["N", 0.1325, 0.3814, 0.1878], ["O", 0.4102, 0.8286, 0.8056], ["Ti", 0.1692, 0.5708, 0.1913], ["O", 0.0502, 0.9902, 0.5926], ["O", 0.5455, 0.309, 0.2706], ["Ti", 0.0242, 0.5722, 0.5958], ["O", 0.6965, 0.3543, 0.9753], ["O", 0.0524, 0.9574, 0.0944], ["O", 0.1113, 0.1849, 0.5012], ["N", 0.2938, 0.0069, 0.4497], ["Ti", 0.445, 0.677, 0.3225], ["O", 0.3638, 0.757, 0.9976], ["N", 0.6322, 0.1034, 0.8442], ["B", 0.2331, 0.2275, 0.5049], ["O", 0.1228, 0.6827, 0.6864], ["O", 0.773, 0.5749, 0.0735], ["Ti", 0.9558, 0.0501, 0.1831], ["O", 0.8874, 0.1636, 0.0811], ["O", 0.175, 0.737, 0.1601], ["N", 0.9762, 0.3705, 0.9519], ["Ti", 0.599, 0.1321, 0.591], ["O", 0.7687, 0.1899, 0.307], ["O", 0.1175, 0.5022, 0.4848], ["Ti", 0.8111, 0.3429, 0.3655], ["O", 0.9747, 0.1463, 0.7811]]}, "run_times": ["r²SCAN and HSE06 on the channel's crystal in our DFT code (4 atoms): 11 s on 16 vCPUs (Intel Xeon).", "melt and quench of the insulator on the channel with PET-MAD, 10 runs (292 atoms): 612 to 6,033 s each on 16 vCPUs (AMD EPYC, Intel Xeon).", "r²SCAN relaxation of the stack in our DFT code, 10 runs (382 atoms): 418 to 1,935 s each on 16 vCPUs (AMD EPYC, Intel Xeon).", "melt, quench and vibrations of the glass with PET-MAD, on its energy's gradient, 6 runs (108 atoms): 3,358 to 4,838 s each on 4 vCPUs (AMD EPYC).", "r²SCAN relaxation of the glass in our DFT code, 6 runs (108 atoms): 186 to 357 s each on 16 vCPUs (AMD EPYC, Intel Xeon).", "levels of the glass in our DFT code, once with HSE06 and twice with dielectric-dependent PBE0, 6 runs (108 atoms): 272 to 725 s each on 16 vCPUs (AMD EPYC, Intel Xeon)."]}